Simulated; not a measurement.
{"formula": "LaYAu2Bi4", "space_group": "P4mm", "property": "Bader charges", "method": {"name": "r²SCAN+rVV10, with Bader's analysis of the density", "program": "our DFT code", "known_error": "In our tests on over 100 crystals, our DFT code's and VASP's mean charges of an element differed by 0.01 e in the median, and by about 0.3 e at most, in perchlorates, where our DFT code's match a calculation with all the electrons."}, "notes": ["Sites are numbered by element in the order of the structure's list, and are given only where an element's atoms differ by 0.05 e or more.", "A Bader charge is not an oxidation state: in a salt it's usually smaller, and in an alloy it also counts how the atoms share the space.", "Our own script averages the atoms' charges, and gives any maximum of the density on a bond between two like atoms of a non-metal or metalloid to those atoms.", "Electrons between the atoms, as in an electride, count as an atom's unless the density has a maximum there.", "The values leave out spin–orbit coupling."], "structure": {"cell": {"a": 4.631, "c": 9.942}, "sites": [["La", "1a", 0, 0, 0], ["Y", "1b", 0.5, 0.5, 0.4702], ["Au", "2c", 0.5, 0, 0.2497], ["Bi", "1a", 0, 0, 0.4325], ["Bi", "1b", 0.5, 0.5, 0.0596], ["Bi", "2c", 0.5, 0, 0.7311]], "relaxed_in": "r²SCAN+rVV10", "starting_structure": "a calculated one from the Open Quantum Materials Database"}, "values": {"mean_charges_e": {"La": 1.47, "Y": 1.69, "Au": -0.77, "Bi": -0.4}, "charges_of_unlike_sites_e": {"Bi1": -0.2, "Bi2": -0.32, "Bi3": -0.55}, "mean_basin_volumes_Å3": {"La": 22.9, "Y": 16.8, "Au": 23.9, "Bi": 31.4}}, "ground_state": {"method": "r²SCAN+rVV10", "program": "our DFT code", "energy_above_hull_meV_per_atom": 58, "magnetic_order": "none"}, "run_times": {"this_property": ["Our DFT code, r²SCAN+rVV10 single point with Bader charges (8 atoms, 432 k-points): 32 s on 4 vCPUs (AMD EPYC)."]}}